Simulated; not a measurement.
{"formula": "K5BiCl8", "space_group": "I-4", "property": "Bader charges", "method": {"name": "r²SCAN+rVV10, with Bader's analysis of the density", "program": "our DFT code", "known_error": "In our tests on over 100 crystals, our DFT code's and VASP's mean charges of an element differed by 0.01 e in the median, and by about 0.3 e at most, in perchlorates, where our DFT code's match a calculation with all the electrons."}, "notes": ["A Bader charge is not an oxidation state: in a salt it's usually smaller, and in an alloy it also counts how the atoms share the space.", "Our own script averages the atoms' charges, and gives any maximum of the density on a bond between two like atoms of a non-metal or metalloid to those atoms.", "The values leave out spin–orbit coupling.", "The remaining notes are on the crystal's structure and ground state.", "Without spin–orbit coupling, the gap in r²SCAN+rVV10 of a compound of Pb, Bi or Po can be far wider than the real one, as it is in PbTe and Bi₂Te₃.", "With spin–orbit coupling a gap in r²SCAN+rVV10 is usually too narrow, so it needn't be nearer the real one than the gap without."], "values": {"mean_charges_e": {"K": 0.85, "Bi": 1.78, "Cl": -0.75}, "mean_basin_volumes_Å3": {"K": 20.2, "Bi": 20.2, "Cl": 31.6}}, "structure": {"cell": {"a": 9.043, "c": 9.141}, "sites": [["K", "2a", 0, 0, 0], ["K", "8g", 0.119, 0.2542, 0.6382], ["Bi", "2c", 0, 0.5, 0.25], ["Cl", "8g", 0.0696, 0.2038, 0.311], ["Cl", "8g", 0.0686, 0.3309, 0.9733]], "relaxed_in": "r²SCAN+rVV10", "starting_structure": "a calculated one from the Alexandria database"}, "ground_state": {"method": "r²SCAN+rVV10", "program": "our DFT code", "energy_above_hull_meV_per_atom": 30, "magnetic_order": "none"}, "run_times": {"this_property": ["Our DFT code, r²SCAN+rVV10 single point with Bader charges (14 atoms, 96 k-points): 47 s on 4 vCPUs (Intel Xeon)."]}}